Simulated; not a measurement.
{"formula": "SrZrTeO6", "space_group": "P-31c", "property": "quasiparticle band gap", "method": {"name": "G₀W₀ from r²SCAN, without phonons or spin–orbit coupling, but for the values that name the coupling", "program": "dft", "known_error": "In our tests on 47 oxides of early transition metals, G₀W₀ from r²SCAN was nearly always too wide: by 0.3 eV on average against ten band gaps, and by 1.2 against 37 edges of absorption. With Ti, V or Cr that is probably partly because our basis is incomplete."}, "notes": ["For the gap with spin–orbit coupling, each band edge is moved as the coupling moves it in r²SCAN.", "Excitons absorb light below this gap: by some tens of meV in a covalent semiconductor, by up to several tenths of an eV in an oxide, and by 1 to 4 eV where molecular ions or separate groups, such as NO₂⁻ or VO₄³⁻, hold them.", "The DFT code gives the quasiparticle levels, and our own scripts extrapolate them in plane waves and k-points and interpolate them onto a denser mesh of k-points."], "structure": {"cell": {"a": 5.418, "c": 10.512}, "sites": [["Sr", "2b", 0, 0, 0], ["Zr", "2c", "1/3", "2/3", 0.25], ["Te", "2d", "2/3", "1/3", 0.25], ["O", "12i", 0.0242, 0.3891, 0.6465]], "relaxed_in": "r²SCAN", "starting_structure": "a calculated one from the Alexandria database"}, "values": {"band_gap_eV": 5.72, "gap_type": "indirect, but nearly direct", "valence_top_at": "M", "conduction_bottom_at": "Γ", "least_direct_gap_eV": 5.8, "least_direct_gap_at": "Γ", "numerical_error_eV": 0.08, "quasiparticle_weight_at_valence_top": 0.77, "quasiparticle_weight_at_conduction_bottom": 0.83, "gap_between_the_same_states_in_r²SCAN_eV": 3.68, "gap_between_the_same_states_with_bare_exchange_eV": 13.6, "band_gap_with_spin_orbit_eV": 5.72, "least_direct_gap_with_spin_orbit_eV": 5.79}, "ground_state": {"method": "r²SCAN", "program": "dft", "energy_above_hull_meV_per_atom": 21, "band_gap_eV": 3.68, "band_gap_with_spin_orbit_eV": 3.68, "magnetic_order": "none"}, "notes_on_the_results": {"notes": ["On 18 k-points, with the screening and the empty bands cut off at 100 eV, G₀W₀'s gap is an unconverged 5.37 eV. Extrapolating the mesh, from 12 and 18 points, changes that by +0.05 eV. Extrapolating the basis, by runs with harder PAW files and cutoffs of up to 260 eV on a coarser mesh, and by a remainder that is fitted to higher cutoffs in small cells, changes it by +0.29 eV. An edge lies between the mesh's points, where the correction is interpolated. The numerical error is about ±0.08 eV, mostly from the basis.", "Spin–orbit coupling changes r²SCAN's gap by under 0.02 eV."]}, "run_times": {"this_property": ["G₀W₀@r²SCAN quasiparticle energies with their ground state, 5 runs (18 atoms): from 11 s (4 k-points, 681 bands, 100 eV screening cutoff) to 42 s (18 k-points, 681 bands, 100 eV screening cutoff) on 4 vCPUs (Intel Xeon), summing to 2.4 min.", "G₀W₀@r²SCAN quasiparticle energies with their ground state (18 atoms, 4 k-points, 2,618 bands, 260 eV screening cutoff): 90 s on 16 vCPUs (Intel Xeon).", "r²SCAN single point with band energies (18 atoms, 48 k-points, bands at 6 k-points): 6 s on 4 vCPUs (Intel Xeon).", "r²SCAN+SOC single point with band energies (18 atoms, 48 k-points, with a search for the band edges over many further k-points): 16 s on 16 vCPUs (Intel Xeon).", "Together these used 38 vCPU-minutes."]}}